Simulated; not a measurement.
{"material": "amorphous Ca₂La₂O₅ on 4H-SiC", "family": "amorphous insulators on GaN and silicon carbide", "design": {"channel": "4H-SiC", "host": "Ca", "guest": "La", "share": 0.5, "nitrogen": 0}, "what": "one cell of amorphous Ca₂La₂O₅", "formula": "Ca22La22O55", "method": "Quenched from the melt with the learned potential PET-MAD, which also gave the vibrations, and relaxed with its cell in r²SCAN (our DFT code). The gap with vibrations is from one snapshot, so its difference from the gap at rest is noisy. A gap is at Γ. It passes over one filled level for every 20 anions, and up to as many empty ones that are spread over fewer than ten atoms. The optical permittivity is from r²SCAN in VASP.", "check_against_measurements": {"summary": "Barriers for holes were compared with 18 photoemission values from three groups, mostly of simple oxides on GaN. A change of insulator within one group's values was 0.63 eV off, against 1.03 eV for predicting no change, but among the metal oxides alone it was hardly better than predicting no change. Barriers for electrons failed the same check (1.6 eV off, no better than no change), and oxynitrides, the interface's own dipole and the other properties are unchecked.", "properties": {"barrier for holes": {"bar": "missed, with an error in a change of 0.63 eV, where 0.5 was allowed and predicting no change gives 1.03", "least_change_taken_as_resolved": "0.65 eV"}}, "failed": {"barrier for electrons": "an error in a change of 1.63 eV, against a bar of 0.50 and 1.60 for predicting no change"}}, "known_limit": "Against 12 measured cases on GaN and SiC, ten of this method's conduction edges were within about 0.8 eV, as often high as low. MgO's was about 3 eV too low, and that of an oxide of Al and Ti 1.5 eV too high. So a change in the barrier for electrons between insulators was no better than predicting none.", "caveats": ["By our own rule, a cell is partly crystallised if its cations' strongest Bragg peak is over half a perfect crystal's. Glassy ones have 0.15 to 0.4 of it, and some lie between.", "The hybrid's gaps of these glasses can miss those of real films by about 2 eV either way. Silica's is 9.9 eV against a measured 8.9 (Afanas'ev and Stesmans, 2000), and MgO's barriers on GaN are 2.3 eV for holes and 0.1 for electrons, against a measured 1.2 and 2.8 (Supardan and colleagues, 2019)."], "quench_ps": 13.8, "partly_crystallised": false, "density_g_cm3": 4.475, "optical_permittivity_zz": 3.613, "gap_ev": {"r2scan": 3.379, "hse06": 4.352, "dielectric_dependent_pbe0": 5.309, "dielectric_dependent_pbe0_with_vibrations": 4.958}, "cations": {"Ca": {"anions_around": 5.091, "median_bond_angstrom": 2.33}, "La": {"anions_around": 5.591, "median_bond_angstrom": 2.415}}, "largest_force_left_ev_angstrom": 0.037, "structure_from_learned_potential": {"lattice_angstrom": [[12.15, 0.0, 0.0], [0.0, 12.15, 0.0], [0.0, 0.0, 12.15]], "sites_fractional": [["O", 0.8921, 0.1062, 0.4429], ["Ca", 0.0666, 0.406, 0.9964], ["Ca", 0.5193, 0.2671, 0.3642], ["O", 0.546, 0.7306, 0.3015], ["O", 0.9661, 0.5574, 0.6019], ["La", 0.5903, 0.5389, 0.2778], ["O", 0.3444, 0.7704, 0.0379], ["Ca", 0.3143, 0.2987, 0.613], ["La", 0.0559, 0.6015, 0.2574], ["O", 0.2219, 0.9077, 0.5589], ["Ca", 0.8068, 0.957, 0.5314], ["O", 0.6315, 0.1099, 0.9044], ["O", 0.2005, 0.0645, 0.3785], ["O", 0.7578, 0.7813, 0.6128], ["O", 0.6001, 0.0172, 0.1437], ["Ca", 0.3419, 0.7655, 0.5621], ["O", 0.3906, 0.5425, 0.2536], ["O", 0.3217, 0.0317, 1.0], ["Ca", 0.5221, 0.4156, 0.8888], ["O", 0.8265, 0.8299, 0.9062], ["La", 0.6097, 0.7361, 0.4899], ["Ca", 0.9389, 0.7405, 0.566], ["O", 0.6644, 0.5438, 0.4607], ["O", 0.8294, 0.5965, 0.8674], ["La", 0.9757, 0.1293, 0.0814], ["O", 0.7937, 0.1889, 0.1368], ["O", 0.8724, 0.9726, 0.1562], ["O", 0.9824, 0.8846, 0.4584], ["La", 0.466, 0.9228, 0.0275], ["La", 0.3037, 0.0954, 0.2141], ["Ca", 0.805, 0.4865, 0.0147], ["La", 0.3103, 0.5199, 0.4367], ["O", 0.6804, 0.3515, 0.9621], ["O", 0.1391, 0.4542, 0.3735], ["O", 0.5615, 0.8139, 0.901], ["O", 0.4608, 0.6242, 0.5442], ["O", 0.7521, 0.499, 0.195], ["Ca", 0.0584, 0.405, 0.5476], ["O", 0.0824, 0.873, 0.9219], ["O", 0.9126, 0.3588, 0.9255], ["O", 0.9173, 0.3654, 0.4192], ["La", 0.1133, 0.2654, 0.3388], ["Ca", 0.0757, 0.2097, 0.7347], ["O", 0.0548, 0.035, 0.703], ["La", 0.6034, 0.2192, 0.0769], ["Ca", 0.8471, 0.5321, 0.4602], ["Ca", 0.2584, 0.4445, 0.8141], ["O", 0.7256, 0.91, 0.375], ["La", 0.3408, 0.0424, 0.5179], ["La", 0.7048, 0.723, 0.7994], ["O", 0.8811, 0.0818, 0.9174], ["Ca", 0.1556, 0.8629, 0.3831], ["O", 0.6615, 0.3084, 0.6908], ["O", 0.565, 0.5798, 0.7905], ["La", 0.1807, 0.8853, 0.074], ["La", 0.9886, 0.6957, 0.9247], ["O", 0.2222, 0.4699, 0.6218], ["O", 0.2749, 0.2832, 0.2437], ["O", 0.5321, 0.3601, 0.2033], ["O", 0.088, 0.5389, 0.8468], ["La", 0.3612, 0.4044, 0.124], ["Ca", 0.3642, 0.7246, 0.2365], ["O", 0.4449, 0.1012, 0.3622], ["La", 0.5711, 0.1424, 0.7248], ["O", 0.3718, 0.9113, 0.2162], ["Ca", 0.9025, 0.8405, 0.2956], ["O", 0.2831, 0.7293, 0.7391], ["Ca", 0.9438, 0.9413, 0.8095], ["Ca", 0.0596, 0.0489, 0.5184], ["La", 0.5407, 0.9361, 0.3175], ["Ca", 0.7784, 0.0746, 0.2905], ["Ca", 0.168, 0.8859, 0.7404], ["Ca", 0.9264, 0.4735, 0.7666], ["O", 0.9919, 0.5632, 0.0791], ["O", 0.0134, 0.2998, 0.1737], ["O", 0.1293, 0.0526, 0.1512], ["La", 0.4089, 0.6821, 0.8749], ["Ca", 0.1324, 0.6241, 0.6889], ["O", 0.3787, 0.1285, 0.6917], ["O", 0.4359, 0.3705, 0.4916], ["La", 0.5468, 0.4651, 0.6247], ["O", 0.2539, 0.7018, 0.3994], ["O", 0.4212, 0.3644, 0.7469], ["O", 0.3693, 0.5113, 0.9541], ["O", 0.9201, 0.6648, 0.3638], ["Ca", 0.3282, 0.1814, 0.8854], ["La", 0.8299, 0.3384, 0.25], ["O", 0.0191, 0.769, 0.7302], ["O", 0.0909, 0.7848, 0.2187], ["O", 0.145, 0.2338, 0.5497], ["La", 0.7947, 0.243, 0.8451], ["O", 0.4726, 0.8884, 0.502], ["O", 0.7259, 0.0848, 0.64], ["La", 0.803, 0.2411, 0.5388], ["La", 0.75, 0.9688, 0.0091], ["O", 0.1793, 0.2895, 0.8752], ["O", 0.4368, 0.2753, 0.0002], ["O", 0.7018, 0.2395, 0.3653], ["O", 0.9249, 0.3047, 0.6841]]}, "structure_after_r2scan": {"lattice_angstrom": [[12.17, 0.015, 0.144], [0.015, 12.586, 0.411], [0.144, 0.411, 11.685]], "sites_fractional": [["O", 0.9217, 0.1301, 0.4467], ["Ca", 0.0344, 0.4232, 0.0166], ["Ca", 0.5301, 0.2509, 0.3991], ["O", 0.5554, 0.726, 0.2958], ["O", 0.9691, 0.5639, 0.6015], ["La", 0.5762, 0.5223, 0.2975], ["O", 0.3468, 0.7571, 0.0403], ["Ca", 0.3152, 0.2914, 0.6021], ["La", 0.0769, 0.6223, 0.2766], ["O", 0.2454, 0.906, 0.5735], ["Ca", 0.8091, 0.9675, 0.5251], ["O", 0.6442, 0.116, 0.9017], ["O", 0.2106, 0.05, 0.3765], ["O", 0.76, 0.7977, 0.6054], ["O", 0.604, 0.9943, 0.1079], ["Ca", 0.3557, 0.7618, 0.5751], ["O", 0.3863, 0.5492, 0.2572], ["O", 0.3313, 0.9839, 0.8839], ["Ca", 0.4798, 0.3651, 0.8905], ["O", 0.8177, 0.85, 0.9067], ["La", 0.6229, 0.7342, 0.4812], ["Ca", 0.9377, 0.7449, 0.5684], ["O", 0.6788, 0.5449, 0.4791], ["O", 0.8152, 0.6149, 0.8643], ["La", 0.0117, 0.1497, 0.0546], ["O", 0.7853, 0.1847, 0.1073], ["O", 0.9163, 0.9989, 0.1522], ["O", 0.9875, 0.8983, 0.4678], ["La", 0.4651, 0.9101, 0.9903], ["La", 0.3093, 0.1067, 0.2103], ["Ca", 0.7048, 0.502, 0.9775], ["La", 0.3117, 0.5279, 0.4555], ["O", 0.634, 0.3372, 0.9837], ["O", 0.1445, 0.4622, 0.3871], ["O", 0.5412, 0.7858, 0.8795], ["O", 0.4776, 0.6303, 0.5603], ["O", 0.7163, 0.5053, 0.1724], ["Ca", 0.0603, 0.4125, 0.5671], ["O", 0.0809, 0.8539, 0.9336], ["O", 0.8629, 0.397, 0.9603], ["O", 0.9127, 0.3782, 0.4], ["La", 0.086, 0.281, 0.3546], ["Ca", 0.0423, 0.1973, 0.7512], ["O", 0.086, 0.0324, 0.7181], ["La", 0.5835, 0.1988, 0.1096], ["Ca", 0.8584, 0.5371, 0.4519], ["Ca", 0.2239, 0.409, 0.8283], ["O", 0.7459, 0.935, 0.3526], ["La", 0.3702, 0.0237, 0.4938], ["La", 0.7091, 0.7513, 0.7998], ["O", 0.9087, 0.1063, 0.8919], ["Ca", 0.1645, 0.8663, 0.4016], ["O", 0.6464, 0.305, 0.7052], ["O", 0.558, 0.5347, 0.8244], ["La", 0.1926, 0.8832, 0.0729], ["La", 0.9814, 0.6918, 0.9327], ["O", 0.2239, 0.4659, 0.6365], ["O", 0.2473, 0.2757, 0.2529], ["O", 0.5176, 0.3514, 0.2282], ["O", 0.0704, 0.53, 0.8516], ["La", 0.3509, 0.3979, 0.1513], ["Ca", 0.3753, 0.73, 0.2383], ["O", 0.4784, 0.0989, 0.3166], ["La", 0.5687, 0.1396, 0.718], ["O", 0.3765, 0.9177, 0.1933], ["Ca", 0.9213, 0.8579, 0.2928], ["O", 0.2842, 0.715, 0.7522], ["Ca", 0.9633, 0.9351, 0.8114], ["Ca", 0.0807, 0.051, 0.5288], ["La", 0.5608, 0.9291, 0.289], ["Ca", 0.8196, 0.096, 0.2868], ["Ca", 0.2038, 0.8903, 0.7654], ["Ca", 0.909, 0.4859, 0.7745], ["O", 0.0321, 0.581, 0.1004], ["O", 0.999, 0.295, 0.1719], ["O", 0.1826, 0.0702, 0.0701], ["La", 0.4004, 0.6485, 0.8884], ["Ca", 0.133, 0.6268, 0.6975], ["O", 0.4442, 0.1673, 0.5669], ["O", 0.4564, 0.4007, 0.4908], ["La", 0.5647, 0.4736, 0.6314], ["O", 0.2579, 0.7046, 0.4169], ["O", 0.3611, 0.2832, 0.7827], ["O", 0.3412, 0.4709, 0.9577], ["O", 0.9239, 0.6843, 0.3671], ["Ca", 0.2834, 0.158, 0.9144], ["La", 0.8154, 0.3505, 0.2054], ["O", 0.0169, 0.7642, 0.738], ["O", 0.1048, 0.8049, 0.234], ["O", 0.1345, 0.242, 0.5594], ["La", 0.778, 0.2586, 0.8726], ["O", 0.4893, 0.8758, 0.4891], ["O", 0.7186, 0.0959, 0.6149], ["La", 0.8101, 0.2503, 0.5324], ["La", 0.7756, 0.9983, 0.0136], ["O", 0.1196, 0.2691, 0.909], ["O", 0.4019, 0.226, 0.0478], ["O", 0.7145, 0.244, 0.3497], ["O", 0.9115, 0.3212, 0.6935]]}, "run_times": ["r²SCAN and HSE06 on the channel's crystal in our DFT code (8 atoms): 8 s on 16 vCPUs (Intel Xeon).", "melt, quench and vibrations of the glass with PET-MAD, 6 runs (99 atoms): 1,906 to 2,664 s each on 4 vCPUs (AMD EPYC).", "r²SCAN relaxation of the glass in our DFT code, 6 runs (99 atoms): 201 to 595 s each on 16 vCPUs (AMD EPYC).", "levels of the glass in our DFT code, once with HSE06 and twice with dielectric-dependent PBE0, 6 runs (99 atoms): 333 to 953 s each on 16 vCPUs (AMD EPYC, Intel Xeon).", "melt and quench of the insulator on the channel with PET-MAD, 10 runs (270 atoms): 987 to 1,570 s each on 16 vCPUs (AMD EPYC, Intel Xeon).", "r²SCAN relaxation of the stack in our DFT code, 10 runs (366 atoms): 241 to 545 s each on 16 vCPUs (AMD EPYC, Intel Xeon)."]}